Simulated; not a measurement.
{"formula": "Mg6RuO8", "space_group": "Fm-3m", "property": "band gap", "method": {"name": "HSE06, without phonons or spin–orbit coupling", "program": "dft", "known_error": "In our one test on a magnet of a 4d or 5d metal HSE06's gap was about 2 eV wider than the measured one, and in 44 magnetic insulators of 3d metals it missed by 0.7 eV on average."}, "notes": ["Whether the gap is direct is judged in the zone of the magnetic cell, which is twice as large as the crystal's primitive cell and folds its bands.", "The remaining notes are on the crystal's structure and ground state.", "r²SCAN can choose the wrong magnetic order, or give one to a crystal that really has none."], "caution": "Some of these results are doubtful; see the notes after them.", "structure": {"cell": {"a": 8.447}, "sites": [["Mg", "24d", 0, 0.25, 0.25], ["Ru", "4a", 0, 0, 0], ["O", "8c", 0.25, 0.25, 0.25], ["O", "24e", 0.2369, 0, 0]], "relaxed_in": "r²SCAN", "starting_structure": "a calculated one, made by putting other elements into a structure from the Materials Project or the Crystallography Open Database and relaxing it with the learned potential PET-OMat"}, "values": {"band_gap_eV": 2.03, "gap_type": "indirect", "least_direct_gap_eV": 2.08}, "ground_state": {"method": "r²SCAN", "program": "dft", "energy_above_hull_meV_per_atom": 38, "band_gap_eV": 0.41, "magnetic_order": "antiferromagnetic"}, "notes_on_the_results": {"notes": ["HSE06 can hold up moments and open a false gap in a compound of a 4d or 5d metal that is really a metal, as many ruthenates and molybdates are.", "The remaining notes are on the crystal's structure and ground state.", "In its magnetic order, a distortion strains the crystal by up to 0.7% and shifts atoms by up to 0.03 Å, which is averaged out in the structure that is given.", "The ground state leaves out spin–orbit coupling, which is strong on Ru, and can change or remove the moments, and with them the order and any gap."]}, "run_times": {"this_property": ["HSE06 single point (30 atoms, 32 k-points, spin-polarised): 34 s on 16 vCPUs (AMD EPYC)."]}}